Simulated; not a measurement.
{"formula": "RbPuCl5", "space_group": "C2/c", "property": "relaxed structure and formation energy", "method": {"name": "r²SCAN+rVV10", "program": "dft", "known_error": "On compounds of Pa to Cm in our tests, with or without rVV10, it missed over 50 measured formation enthalpies by 0.07 to 0.08 eV per atom and 147 volumes by 2.2% on average."}, "notes": ["A learned potential took the relaxation's first steps, and DFT finished it. No distortion of lower symmetry was looked for, except any that an order of spins or orbitals brings, so the crystal may be unstable against one.", "The values with spin–orbit coupling rest on a further run, with no atom moved and the spins started along c. All the others leave it out. With Pa to Cm we haven't tested the coupling's effect on the formation energy against measurement, and it can differ much between functionals and between programs.", "The hull is built from a list of measured and predicted phases of these elements, in the same method. Most of those were relaxed by a learned potential and then loosely by DFT, which in a few left the potential's cell as it was.", "In our tests the cohesive energies of Th to Cm missed by up to 1 eV per atom.", "The density takes Pu's mass number as 244.", "A label such as Cl1 counts that element's sites, in the structure's order.", "The formation energy is relative to bcc Rb, distorted δ-Pu (not its usual form, antiferromagnetic in r²SCAN+rVV10, unlike the real metal) and Cl₂ molecules.", "Our list of phases has no other structure of this formula, so none was compared.", "A partly filled 5f shell has several states in r²SCAN, and a calculation can end in one that is up to 0.1 eV per atom above the lowest, with another gap and another ranking of the magnetic orders.", "The moments on plutonium are the spins alone, without the orbital moment, which opposes the spin and is usually as large or larger. The real moments on plutonium, and their order, may be quite different, or they may vanish.", "Plutonium has no stable isotope, so this crystal is radioactive.", "r²SCAN+rVV10 can choose the wrong magnetic order, or give one to a crystal that really has none."], "caution": "Some of these results are doubtful; see the notes after them.", "values": {"formation_energy_eV_per_atom": -2.187, "energy_above_hull_meV_per_atom": 56, "cohesive_energy_eV_per_atom": 3.77, "band_gap_eV": 0.96, "gap_is_direct": false, "least_direct_gap_eV": 0.97, "density_g_per_cm3": 3.97, "volume_Å3_per_atom": 30.28, "magnetic_order": "ferromagnetic", "kind_of_order_is_decided_in_this_method": false, "net_moment_μB_per_formula_unit": 4.0, "formation_energy_with_spin_orbit_eV_per_atom": -2.204, "band_gap_with_spin_orbit_eV": 0.92, "dimensions_of_bonding": 3, "is_polar": false, "nearest_neighbours_Å": {"Pu–Cl": 2.53, "Rb–Cl": 3.25}, "neighbours": {"Rb": "10 Cl at 3.25 to 3.89 Å [2 more Cl at 4.33 Å]", "Pu": "6 Cl (2 at 2.53, 2 at 2.56 and 2 at 2.75 Å) [PuCl₆ octahedron, angles 85 to 95°]", "Cl1": "2 Pu at 2.75 Å (172° apart) and 2 Rb at 3.47 and 3.83 Å", "Cl2": "1 Pu at 2.56 Å and 2 Rb at 3.25 and 3.46 Å", "Cl3": "1 Pu at 2.53 Å and 2 Rb at 3.51 and 3.89 Å"}, "lowest_mixture_of_other_formulas": [{"formula": "Rb2PuCl6", "space_group": "P-3m1", "share_of_atoms": 0.643, "formation_energy_eV_per_atom": -2.295, "structure_is_by_analogy": true}, {"formula": "PuCl4", "space_group": "C2/c", "share_of_atoms": 0.357, "formation_energy_eV_per_atom": -2.151, "structure_is_by_analogy": true}], "energy_above_that_mixture_meV_per_atom": 56}, "structure": {"cell": {"a": 11.662, "b": 7.301, "c": 10.956, "beta": 114.64}, "sites": [["Rb", "4e", 0, 0.5001, 0.25], ["Pu", "4a", 0, 0, 0], ["Cl", "4e", 0, 0.0253, 0.25], ["Cl", "8f", 0.1215, 0.3022, 0.042], ["Cl", "8f", 0.1963, 0.193, 0.6169]], "relaxed_in": "r²SCAN+rVV10", "before_relaxation": {"source": "a calculated one from the Alexandria database", "space_group": "C2/c", "cell": {"a": 12.509, "b": 8.674, "c": 10.698, "beta": 113.6}, "sites": [["Rb", "4e", 0, 0.4648, 0.25], ["Pu", "4a", 0, 0, 0], ["Cl", "4e", 0, 0.0565, 0.25], ["Cl", "8f", 0.0741, 0.2788, 0.0058], ["Cl", "8f", 0.2078, 0.0995, 0.6118]]}}, "notes_on_the_results": {"notes": ["The crystal's relaxation moved far from the starting structure.", "Through its 6 Cl, Pu shares corners with 2 Pu (Pu–Cl–Pu 172°). That count leaves out Rb.", "The Rb₂PuCl₆ in the mixture lies 2 meV per atom below a measured form, which is in space group P6_3mc (COD 1530442).", "The magnetic order is undecided, since the lowest states are too close to rank with confidence.", "The gap depends on the order: in r²SCAN+rVV10 and on the same k-points, another state, with opposed spins and no net moment, has a gap that is 0.07 eV wider.", "The band gap is indirect, from Γ to the zone-boundary point k = (1, 0, 0). Both edges of the gap belong to the majority spin. The least direct gap within one spin lies at Γ. r²SCAN puts the filled 5f levels of plutonium too high and the empty ones too low, so the real gap may be much wider than r²SCAN's, as it was by 1.5 to 2 eV in our tests of three dioxides. Here k is in the reciprocal axes of the conventional cell."]}, "run_times": {"relaxation_and_ground_state": ["The learned potential PET-OMat, first guess at the structure, which DFT may not use (14 atoms): 7 s on 4 vCPUs (AMD EPYC).", "r²SCAN+rVV10 single point (14 atoms, 18 k-points, spin-polarised): 12 min on 4 vCPUs (Intel Xeon).", "r²SCAN+rVV10 single point, 22 runs (spin-polarised): from 51 s (14 atoms, 60 k-points, light settings) to 7.7 min (28 atoms, 60 k-points) on 16 vCPUs, summing to 67 min.", "r²SCAN+rVV10 relaxation, 2 runs (14 atoms, spin-polarised): 3.1 min (48 k-points, 2 steps) and 9.1 min (18 k-points, 18 steps) on 16 vCPUs (Intel Xeon).", "r²SCAN+rVV10 single point with band energies, 3 runs (14 atoms, spin-polarised): from 79 s (30 k-points, bands at 16 k-points) to 3.7 min (120 k-points, bands at 107 k-points) on 16 vCPUs (Intel Xeon), summing to 6.8 min.", "r²SCAN+rVV10+SOC single point with band energies (14 atoms, 30 k-points, bands at 16 k-points): 8.2 min on 16 vCPUs (Intel Xeon).", "Together these used 26 vCPU-hours."]}}